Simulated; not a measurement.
{"formula": "NiPd6Au2", "space_group": "Fmmm", "property": "magnetic ground state among collinear orders", "method": {"name": "r²SCAN", "program": "dft", "known_error": "On metals of V to Ni other than oxides and halides in our tests, it told rightly whether a magnet has a net moment or is an antiferromagnet in 82 of 96, made strong magnets' net moments 14% too large on average, and gave moments to 13 of 22 that have no magnetic order. Its competing phases and elements may have used any of our builds. Put on one zero, their energies agreed within 0.13 meV per atom in nine of ten, but about one magnetic run in fifty ended in another state."}, "notes": ["The moments are spins alone, and a site's is that within a sphere whose radius is about 0.4 of its atom's shortest bond.", "A label such as Pd1 counts that element's sites, in the structure's order.", "The values with spin–orbit coupling rest on a further run, with no atom moved and the spins started along c. All the others leave it out.", "Moments that are too large can reverse the polarisation's sign, as they do in iron.", "In our tests r²SCAN made most magnetic metals' net moments too large, a few by over half. A weak moment can be several times too large, and even a large one may not be real."], "caution": "Some of these results are doubtful; see the notes after them.", "values": {"magnetic_order": "ferromagnetic", "kind_of_order_is_decided_in_this_method": false, "net_moment_μB_per_formula_unit": 2.27, "magnetisation_T": 0.19, "site_moments_μB": {"Ni": 1.27, "Pd1": 0.17, "Pd2": 0.18, "Au": 0.03}, "spin_polarisation_at_fermi_level_percent": -40, "with_spin_orbit": {"sizes_of_spin_moments_μB": {"Ni": 1.26, "Pd": 0.16}, "net_spin_moment_μB_per_formula_unit": 2.19}, "without_it_on_the_same_k_points": {"sizes_of_spin_moments_μB": {"Ni": 1.27, "Pd": 0.18}, "net_spin_moment_μB_per_formula_unit": 2.29}, "list_of_orders_from_another_structure_or_filling": [{"order": "spins opposed in all of the Ni–Ni pairs at 3.91 Å, half at 6.21 Å and half at 6.23 Å", "energy_meV_per_magnetic_atom": -62}, {"order": "parallel spins", "energy_meV_per_magnetic_atom": 0}, {"order": "spins opposed in none of the Ni–Ni pairs at 3.91 Å, none at 6.21 Å and all at 6.23 Å", "energy_meV_per_magnetic_atom": 10.2}, {"order": "spins opposed in none of the Ni–Ni pairs at 3.91 Å, all at 6.21 Å and none at 6.23 Å", "energy_meV_per_magnetic_atom": 12.2}]}, "structure": {"cell": {"a": 3.92, "b": 11.791, "c": 11.802}, "sites": [["Ni", "4a", 0, 0, 0], ["Pd", "8i", 0, 0, 0.3343], ["Pd", "16m", 0, 0.164, 0.167], ["Au", "8h", 0, 0.3376, 0]], "relaxed_in": "r²SCAN", "starting_structure": "a calculated one from the Alexandria database"}, "ground_state": {"method": "r²SCAN", "program": "dft", "energy_above_hull_meV_per_atom": 33}, "notes_on_the_results": {"notes": ["Opposed spins lay about as low or lower in the rougher runs, and that order may not have been relaxed in the structure by which parallel spins then gained, so the kind of order isn't decided.", "By their coarse meshes of k-points, the list's energies can be several meV off.", "The polarisation is averaged over about 0.1 eV, and is negative since it favours the minority spin.", "This is the lowest state found from six collinear starts. The list's distances and energies, per Ni, are from rougher runs with fewer k-points, on the structure to which parallel spins first relaxed. With the two compared states relaxed and with the full k-points, the best other state lies 30 meV per Ni higher. The list leaves out further states, from +21 up.", "Parallel spins gain 108 meV per Ni by a distortion that changes the crystal's symmetry, to which an opposed order led.", "A distortion to a lower symmetry strains the crystal by up to 0.3% and shifts atoms by up to 0.01 Å, which is averaged out in the structure that is given.", "Another order, which lay 10.2 meV per Ni above parallel spins in the rougher runs, has no final run on this state's structure. So their lead may be smaller.", "The list is from before parallel spins gained 108 meV per Ni, so its differences hold much of that gain, and aren't couplings of the spins."]}}